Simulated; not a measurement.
{"formula": "LaY3Se4", "space_group": "Pm-3m", "property": "relaxed structure and formation energy", "method": {"name": "r²SCAN+rVV10", "program": "dft"}, "notes": ["A learned potential took the relaxation's first steps, and DFT finished it. No distortion of lower symmetry was looked for, except any that an order of spins or orbitals brings, so the crystal may be unstable against one.", "The hull is built from a list of measured and predicted phases of these elements, in the same method. Most of those were relaxed by a learned potential and then loosely by DFT, which in a few left the potential's cell as it was.", "In our tests the cohesive energies of 22 transition metals missed by 0.4 eV per atom on average, and a compound carries its elements' errors in proportion.", "The states at the Fermi level are averaged over about 0.1 eV.", "A label such as Se1 counts that element's sites, in the structure's order.", "The formation energy is relative to double hcp La, hcp Y (ferromagnetic in r²SCAN+rVV10, unlike the real metal; the moments lower that metal by about 40 meV per Y atom) and trigonal Se."], "values": {"formation_energy_eV_per_atom": -2.062, "energy_above_hull_meV_per_atom": 42, "cohesive_energy_eV_per_atom": 5.57, "band_gap_eV": 0.0, "states_at_fermi_level_per_eV_per_atom": 0.54, "unenhanced_sommerfeld_coefficient_mJ_per_K2_per_mol_of_atoms": 1.27, "density_g_per_cm3": 6.03, "volume_Å3_per_atom": 24.86, "magnetic_order": "none", "dimensions_of_bonding": 3, "is_polar": false, "nearest_neighbours_Å": {"La–Se": 2.92, "Y–Se": 2.92}, "neighbours": {"La": "6 Se at 2.92 Å [LaSe₆ octahedron]", "Y": "6 Se at 2.92 Å [YSe₆ octahedron]", "Se1": "6 Y at 2.92 Å", "Se2": "2 La at 2.92 Å and 4 Y at 2.92 Å"}, "lowest_mixture_of_other_formulas": [{"formula": "LaY2Se3", "space_group": "P-3m1", "share_of_atoms": 0.75, "formation_energy_eV_per_atom": -2.124, "structure_is_from": "OQMD"}, {"formula": "YSe", "space_group": "Fm-3m", "share_of_atoms": 0.25, "formation_energy_eV_per_atom": -2.041, "structure_is_from": "the Materials Project"}], "energy_above_that_mixture_meV_per_atom": 42}, "structure": {"cell": {"a": 5.837}, "sites": [["La", "1a", 0, 0, 0], ["Y", "3c", 0, 0.5, 0.5], ["Se", "1b", 0.5, 0.5, 0.5], ["Se", "3d", 0.5, 0, 0]], "relaxed_in": "r²SCAN+rVV10", "before_relaxation": {"source": "a calculated one from the Alexandria database", "space_group": "Pm-3m", "cell": {"a": 5.872}, "sites": [["La", "1a", 0, 0, 0], ["Y", "3c", 0, 0.5, 0.5], ["Se", "1b", 0.5, 0.5, 0.5], ["Se", "3d", 0.5, 0, 0]]}}, "notes_on_the_results": {"notes": ["Through its 6 Se, La shares edges with 12 Y, and corners with 6 La (La–Se–La 180°). Through its 6 Se, Y shares edges with 4 La and 8 Y, and corners with 6 Y (Y–Se–Y 180°).", "Another structure of this formula, one from Alexandria in space group P6_3/mmc, lies 34 meV per atom below the crystal. That structure has a formation energy of −2.096 eV per atom and 24.8 Å³ per atom, and is listed with 16 atoms in its primitive cell. On its own mesh of k-points, that structure's gap is zero in r²SCAN+rVV10.", "No lower state came from starting with parallel or opposed spins."], "on_the_method": {"known_error": "On compounds with a large volume per atom in our tests, it missed measured formation enthalpies by 0.06 eV per atom and volumes by 1.7% on average. Its competing phases and elements may have used any of our builds. Put on one zero, their energies agreed within 0.13 meV per atom in nine of ten, but about one magnetic run in fifty ended in another state."}}, "run_times": {"relaxation_and_ground_state": ["The learned potential PET-MAD, first guess at the structure, which DFT may not use (8 atoms): 10 s on 4 vCPUs (AMD EPYC).", "r²SCAN+rVV10 single point, 7 runs (8 atoms): from 6 s to 16 s (both of those: 256 k-points, spin-polarised, light settings) on 4 vCPUs, summing to 73 s.", "r²SCAN+rVV10 single point, 3 runs (16 atoms, 128 k-points, spin-polarised, light settings): 14 to 31 s each on 16 vCPUs, summing to 68 s.", "r²SCAN+rVV10 relaxation (8 atoms, 256 k-points, 4 steps): 13 s on 4 vCPUs (Intel Xeon).", "r²SCAN+rVV10 single point with band energies (8 atoms, 256 k-points, bands at 72 k-points): 14 s on 4 vCPUs (Intel Xeon).", "Together these used 25 vCPU-minutes."]}}